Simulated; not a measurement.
{"formula": "Sc8P3NSe3", "space_group": "R-3m", "property": "relaxed structure and formation energy", "method": {"name": "r²SCAN", "program": "dft", "known_error": "On compounds other than oxides and halides in our tests, it missed measured formation enthalpies by 0.06 eV per atom and volumes by 1.6% on average. Its competing phases and elements may have used any of our builds. Put on one zero, their energies agreed within 0.13 meV per atom in nine of ten, but about one magnetic run in fifty ended in another state."}, "notes": ["A learned potential took the relaxation's first steps, and DFT finished it. No distortion of lower symmetry was looked for, except any that an order of spins or orbitals brings, so the crystal may be unstable against one.", "The hull is built from a list of measured and predicted phases of these elements, in the same method. Most of those were relaxed by a learned potential and then loosely by DFT, which in a few left the potential's cell as it was.", "In our tests the cohesive energies of 22 transition metals missed by 0.4 eV per atom on average, and a compound carries its elements' errors in proportion.", "The states at the Fermi level are averaged over about 0.1 eV.", "A label such as Sc1 counts that element's sites, in the structure's order.", "Our list of phases has no other structure of this formula, so none was compared."], "structure": {"cell": {"a": 7.408, "c": 18.677}, "sites": [["Sc", "6c", 0, 0, 0.2412], ["Sc", "18h", 0.1496, 0.8504, 0.5687], ["P", "9d", 0.5, 0, 0.5], ["N", "3b", 0, 0, 0.5], ["Se", "9e", 0.5, 0, 0]], "relaxed_in": "r²SCAN", "before_relaxation": {"source": "a calculated one from the Alexandria database", "space_group": "R-3m", "cell": {"a": 7.424, "c": 18.787}, "sites": [["Sc", "6c", 0, 0, 0.2407], ["Sc", "18h", 0.149, 0.851, 0.5682], ["P", "9d", 0.5, 0, 0.5], ["N", "3b", 0, 0, 0.5], ["Se", "9e", 0.5, 0, 0]]}}, "values": {"formation_energy_eV_per_atom": -1.668, "energy_above_hull_meV_per_atom": 114, "cohesive_energy_eV_per_atom": 5.32, "band_gap_eV": 0.0, "states_at_fermi_level_per_eV_per_atom": 0.53, "unenhanced_sommerfeld_coefficient_mJ_per_K2_per_mol_of_atoms": 1.25, "density_g_per_cm3": 3.95, "volume_Å3_per_atom": 19.72, "magnetic_order": "none", "dimensions_of_bonding": 3, "is_polar": false, "nearest_neighbours_Å": {"Sc–N": 2.31, "Sc–P": 2.55, "Sc–Se": 2.74}, "neighbours": {"Sc1": "3 P at 2.55 Å, 3 Se at 2.75 Å and 3 Sc at 3.57 Å [ScP₃Se₃ octahedron, angles 85 to 93°]", "Sc2": "1 N at 2.31 Å, 2 P at 2.60 Å, 2 Se at 2.74 Å and 5 Sc (2 at 3.20, 2 at 3.32 and 1 at 3.57 Å) [ScNP₂Se₂ square pyramid]", "P": "6 Sc (2 at 2.55 and 4 at 2.60 Å)", "N": "6 Sc at 2.31 Å", "Se": "6 Sc (4 at 2.74 and 2 at 2.75 Å)"}, "lowest_mixture_of_other_formulas": [{"formula": "Sc2PSe", "space_group": "P6_3/mmc", "share_of_atoms": 0.8, "formation_energy_eV_per_atom": -1.861, "structure_is_by_analogy": true}, {"formula": "Sc6N5", "space_group": "C2/m", "share_of_atoms": 0.147, "formation_energy_eV_per_atom": -2.002, "structure_is_from": "Alexandria"}, {"formula": "Sc", "share_of_atoms": 0.053}], "energy_above_that_mixture_meV_per_atom": 114}, "notes_on_the_results": {"notes": ["Through its 3 P and 3 Se, Sc1 shares edges with 12 Sc, and corners with 6 Sc (Sc–P/Se–Sc 180°). Through its 2 P, 1 N and 2 Se, Sc2 shares edges with 8 Sc, and corners with 9 Sc (Sc–P/Se/N–Sc 104 to 180°).", "The formation energy is relative to hcp Sc (ferromagnetic in r²SCAN, unlike the real metal; the moments lower that metal by about 40 meV per Sc atom), black P (measured enthalpies usually start from red P or else from white P, which lies higher), N₂ molecules and trigonal Se.", "No lower state came from starting with parallel or opposed spins."]}, "run_times": {"relaxation_and_ground_state": ["The learned potential PET-MAD, first guess at the structure, which DFT may not use (15 atoms): 11 s on 4 vCPUs (AMD EPYC).", "r²SCAN single point, 7 runs (15 atoms): from 15 s (128 k-points, light settings) to 43 s (5×5×5 k-mesh, spin-polarised, light settings) on 4 vCPUs (Intel Xeon), summing to 3.6 min.", "r²SCAN single point, 5 runs: from 15 s (15 atoms, 7×7×7 k-mesh) to 31 s (15 atoms, 5×5×5 k-mesh, spin-polarised, light settings) on 16 vCPUs (Intel Xeon), summing to 1.9 min.", "r²SCAN relaxation (15 atoms, 5×5×5 k-mesh, 6 steps): 23 s on 16 vCPUs (Intel Xeon).", "r²SCAN single point with band energies (15 atoms, 196 k-points, bands at 101 k-points): 21 s on 16 vCPUs (Intel Xeon).", "Together these used 58 vCPU-minutes."]}}